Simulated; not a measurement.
{"step": "CH3NHCH* → CH3NHC* + H*", "face": "Cu(111)", "about": "Part of a network of reactions for the thermal atomic layer deposition of Cu on itself. The slab was cut from the crystal at rev-vdW-DF2's lattice (a = 3.608 Å), and is 6.2 Å thick, with its lowest 50% of atoms held. In rev-vdW-DF2's tests of this slab with Cl, CO and an adatom, a finer k-mesh than the energies' moved an energy of adsorption by up to 0.02 eV (1.4%), a wider cell (where the site was the same) by 0.03 eV (2.2%), and more held layers by 0.04 eV (3.0%), where the percentages are of those energies' mean size.", "method": "Plane-wave PAW DFT in our DFT code. rev-vdW-DF2 made the structures and vibrations, from starts that learned potentials proposed, and r²SCAN+rVV10, optB88-vdW and RPBE are single points on those structures. optB88-vdW is close kin to rev-vdW-DF2, so their agreement shows little, and RPBE has no dispersion, so it binds large fragments too weakly. A star marks what is adsorbed. Each fragment is alone in its cell on a clean face, where a film that grows is crowded and rough. Energies are electronic, with no zero-point energy unless they say so. The slab is Cu64, with its lowest 32 atoms held, in a cell of 0.90 nm² by 25 Å, with a dipole correction. Its k-mesh is 2×2 shifted for structures and 4×4 shifted for energies, which are extrapolated from a Gaussian smearing of 0.2 eV. Each energy had a search for lower electronic states. rev-vdW-DF2's also tested for a magnet, and the other methods have spin only where it found one. Wavenumbers are with the slab held still, so by the reduced mass the stretch of a bond to one of its atoms is too low, by up to about half where that atom is much the lighter. Reactants and products are each at their lowest found, and apart, from runs that aren't among those timed here. Atoms count as bonded within 1.22 times the sum of their covalent radii plus 0.1 Å, and hollows of different stacking aren't told apart.", "search": "The learned potential PET-MAD began 18 scans and 40 guesses with the bonds half made, and refined the lowest, which it also tried at 24 other places. Another learned potential climbed from 32 copies of the lowest tops. DFT tried 3 of the lowest paths, and a lower one may exist. Moves between sites and conformers are taken to be faster than the step. One calculator jumped between all these structures, which is the likely cause of any warning on its trajectory's energy.", "known_errors": ["Against 15 barriers of small molecules on Ru, Rh, Ir and NiAl, derived from measurements (three are those of functionals that match molecular beams, one of them RPBE), the mean absolute error was 0.41 eV (46% of the mean size) in rev-vdW-DF2, 0.50 (55%) in r²SCAN+rVV10, 0.35 (39%) in optB88-vdW and 0.16 (18%) in RPBE. On average rev-vdW-DF2 put the 7 from the gas 0.56 eV (77%) too low, the 5 splittings on the surface 0.29 eV (31%) too low and the 3 recombinations 0.28 eV (22%) too high. In rev-vdW-DF2, 29 differences between them of over 0.2 eV (0.87 on average) were 58% off, and 86% had the right sign. So rev-vdW-DF2 missed our pass mark (0.2 eV and 25%, with differences under 50% off and 85% right in sign). RPBE met it. Trends between faces are barely tested. No measured case had a halogen, a precursor or a large ligand, or was on Mo or a silicide.", "A random 162 steps were searched again on PET-MAD alone, about three times as hard and from another seed. In rev-vdW-DF2 its top was over 0.1 eV lower (about 14% of a typical barrier) in 24, and that much higher in 11. Only 10 of the lower ones were converged saddles that lead to the products, and those were at most 0.5 eV lower.", "As a test of the program alone, VASP made r²SCAN+rVV10 single points on the same structures for 1099 steps of smaller fragments without spin. Its barriers differed from our DFT code's by a mean 0.004 eV (0.6% of their mean size), and by at most 0.03."], "outcome": "The top is a saddle that was converged on DFT's forces, with a negative curvature along its mode. DFT relaxations from its two sides gave the structures before and after it. Those could stop at 0.05 eV/Å, so either may be a shelf and no true minimum.", "top_above_the_reactants_eV": {"rev-vdW-DF2": 0.75, "r²SCAN+rVV10": 0.65, "optB88-vdW": 0.83, "RPBE": 0.9, "range": "0.25 eV, 32% of their mean size (0.18 eV without RPBE)"}, "reaction_energy_eV": {"rev-vdW-DF2": 0.09, "r²SCAN+rVV10": -0.07, "optB88-vdW": 0.14, "RPBE": 0.2, "range": "0.27 eV, 216% of their mean size (0.21 eV without RPBE)", "signs": "differ"}, "rates": {"about": "By transition-state theory, at kT/h over the highest in free energy of the top and the two sides, with no tunnelling, diffusion or count of equivalent paths. Where two fragments meet, a constant is per site, and is to be multiplied by both coverages. The adsorbate's atoms vibrate harmonically on a rigid slab, with imaginary modes and those under 50 cm⁻¹ raised to that, which understates the entropy of what is loosely bound.", "°C": [200, 300, 400], "forward": {"rev-vdW-DF2_zero_point_change_to_the_top_eV": -0.17, "rev-vdW-DF2_prefactor_over_the_top_at_300_°C_per_s": "2.4e+12", "log10_rate_constant_per_s": {"rev-vdW-DF2": [6.2, 7.3, 8.1], "r²SCAN+rVV10": [7.3, 8.2, 8.9], "optB88-vdW": [5.3, 6.6, 7.5], "RPBE": [4.5, 6.0, 7.0], "range": [2.8, 2.2, 1.9], "range_without_RPBE": [2.0, 1.6, 1.4]}}, "backward": {"rev-vdW-DF2_zero_point_change_to_the_top_eV": -0.04, "rev-vdW-DF2_prefactor_over_the_top_at_300_°C_per_s": "8.1e+12", "log10_rate_constant_per_s": {"rev-vdW-DF2": [6.2, 7.5, 8.3], "r²SCAN+rVV10": [5.6, 7.0, 7.9], "optB88-vdW": [6.0, 7.2, 8.1], "RPBE": [5.8, 7.1, 8.0], "range": [0.6, 0.5, 0.4], "range_without_RPBE": [0.6, 0.5, 0.4]}}}, "in_rev-vdW-DF2": {"apart": {"CH3NHCH*": "C to 2 Cu", "CH3NHC*": "C to 3 Cu", "H*": "H to 3 Cu"}, "along_the_path": {"before": {"eV_against_the_top_on_the_structures_mesh": -0.77, "parting_C1–H2_Å": 1.1, "bonded": "C to 2 Cu"}, "top": {"eV_against_the_top_on_the_structures_mesh": 0.0, "parting_C1–H2_Å": 1.58, "bonded": "C to 3 Cu; H to 1 Cu"}, "after": {"eV_against_the_top_on_the_structures_mesh": -0.6, "parting_C1–H2_Å": 2.7, "bonded": "C to 3 Cu; H to 3 Cu"}}, "at_the_top": {"bonds_to_the_slab_Å": {"C1–Cu(s)": [1.93, 1.96, 2.11], "H2–Cu(s)": [1.63]}, "own_bonds_Å": {"C1–N3": 1.34, "N3–H4": 1.02, "N3–C5": 1.46, "C5–H6": 1.1, "C5–H7": 1.1, "C5–H8": 1.1}, "bader_charge_e": -0.32, "bader_charges_e": {"C1": 0.08, "H2": -0.1, "N3": -1.12, "H4": 0.4, "C5": 0.34, "H6": 0.04, "H7": 0.02, "H8": 0.03}, "work_function_eV": {"clean": 5.02, "with_it": 3.87}, "d_band_centre_of_the_bonded_atoms_when_clean_eV": -2.44, "largest_move_of_a_slab_atom_Å": 0.16, "wavenumbers_cm-1": "844i 54 88 115 151 239 303 390 424 543 645 975 1093 1134 1301 1368 1393 1419 1431 1455 2915 2965 3037 3430", "structure_Å": "C1 0.00 0.00 1.33; H2 1.57 -0.09 1.18; N3 -0.21 0.13 2.64; H4 -0.85 -0.52 3.10; C5 0.44 1.15 3.46; H6 0.26 2.14 3.03; H7 0.04 1.10 4.48; H8 1.53 0.97 3.49; Cu(s) -0.30 -1.43 0.07; Cu(s) -1.44 0.87 0.06; Cu(s) 1.11 1.01 0.07"}}, "run_times": ["a search for a fragment's poses with the learned potential PET-MAD (72 atoms): 712 s on 16 vCPUs (Intel Xeon).", "a search for a step's saddles with the learned potential PET-MAD (72 atoms): 582 s on 16 vCPUs (AMD EPYC).", "rev-vdW-DF2 search for a saddle and its ends in our DFT code, with the learned potential PET-MAD choosing the steps (72 atoms): 1,213 s on 16 vCPUs (AMD EPYC).", "rev-vdW-DF2 relaxation of a slab in our DFT code (64 atoms): 33 s on 16 vCPUs (AMD EPYC).", "rev-vdW-DF2 single point on a slab in our DFT code, with a search for lower electronic states, 3 runs (64 to 72 atoms): 22 to 1,010 s each on 16 vCPUs (AMD EPYC, Intel Xeon).", "r²SCAN+rVV10 single point on a slab in our DFT code, with a search for lower electronic states, 2 runs (64 to 72 atoms): 210 to 433 s each on 16 vCPUs (AMD EPYC, Intel Xeon).", "optB88-vdW single point on a slab in our DFT code, with a search for lower electronic states, 2 runs (64 to 72 atoms): 73 s each on 16 vCPUs (AMD EPYC, Intel Xeon).", "RPBE single point on a slab in our DFT code, with a search for lower electronic states, 2 runs (64 to 72 atoms): 50 to 82 s each on 16 vCPUs (AMD EPYC).", "searches for saddles and their ends with a learned potential, and not DFT (72 atoms): 18 s on one shared H100.", "rev-vdW-DF2 force constants of an adsorbate by finite differences in our DFT code, 2 runs (72 atoms): 519 to 722 s each on 16 vCPUs (Intel Xeon)."]}